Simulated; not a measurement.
{"formula": "MnRh4Zn2Sn", "space_group": "P4/mmm", "property": "altermagnetism and spin splitting", "method": {"name": "r²SCAN", "program": "dft", "known_error": "Its classing of a given order agreed with a second analysis for all 137 antiferromagnets in our tests, so it is as sure as the calculated order and structure."}, "notes": ["In the calculated order, spins are opposed in half of the Mn–Mn pairs at 4.32 Å and in 2/3 at 6.11 Å. The real crystal's pattern can be another.", "The values leave out spin–orbit coupling.", "The remaining notes are on the crystal's structure and ground state.", "r²SCAN can give a metal moments that are too large, or that the real one lacks, and can choose the wrong order."], "values": {"is_altermagnet": false, "largest_spin_moment_within_a_sphere_μB": 3.95}, "structure": {"cell": {"a": 4.322, "c": 6.109}, "sites": [["Mn", "1a", 0, 0, 0], ["Rh", "4i", 0, 0.5, 0.2462], ["Zn", "1b", 0, 0, 0.5], ["Zn", "1c", 0.5, 0.5, 0], ["Sn", "1d", 0.5, 0.5, 0.5]], "relaxed_in": "r²SCAN", "starting_structure": "a calculated one from the Open Quantum Materials Database"}, "ground_state": {"method": "r²SCAN", "program": "dft", "energy_above_hull_meV_per_atom": 9, "magnetic_order": "antiferromagnetic"}, "notes_on_the_results": {"notes": ["It isn't an altermagnet, since a translation takes one spin's atoms to the other's, which makes the two spins' bands the same at every k-point. None of the orders that were searched is one."]}}